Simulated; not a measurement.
{"formula": "Cs2CrCl4", "space_group": "Cmce", "property": "effective masses", "method": {"name": "r²SCAN+U+rVV10 without spin–orbit coupling or phonons, as the bare bands' conductivity masses, averaged over each edge's carriers at 300 K", "program": "The DFT code and BoltzTraP2 26.3.1", "known_error": "We have no test on magnets, whose masses depend strongly on the functional and the U."}, "notes": ["A carrier's mass is the harmonic mean over directions.", "The distance to the next band is the least at one k-point, among the states within 0.1 eV of the edge.", "A density-of-states mass is that of one band with both spins which would hold as many carriers.", "The moments are held in their order, which a real crystal may have lost at 300 K. Another order, even of nearly the same energy, can halve or double a heavy mass.", "Values are capped at 50 mₑ. A heavier mass is only rough, and the interpolation's noise can make it far too light.", "These masses can depend strongly on the U, and with the same U two codes differed by a quarter in one of our tests. Real carriers in such a crystal may hop as small polarons, which are left out.", "Coordinates of k are in the reciprocal axes of the conventional cell.", "The remaining notes are on the crystal's structure and ground state.", "In our tests on five chlorides and bromides, the gap in r²SCAN with a U was up to 1.5 eV too narrow.", "r²SCAN+U+rVV10 can choose the wrong magnetic order, or give one to a crystal that really has none."], "caution": "Some of these results are doubtful; see the notes after them.", "structure": {"cell": {"a": 16.445, "b": 7.291, "c": 7.291}, "sites": [["Cs", "8d", 0.358, 0, 0], ["Cr", "4a", 0, 0, 0], ["Cl", "8d", 0.148, 0, 0], ["Cl", "8f", 0, 0.2325, 0.2325]], "relaxed_in": "r²SCAN+U+rVV10 (U = 1 eV on Cr)", "starting_structure": "a guess, made by putting other elements into another crystal's structure, and relaxing or resizing it with learned potentials"}, "values": {"electron_mass_mₑ": 1.9, "electron_masses_by_direction_mₑ": {"along c": 1.4, "along b": 1.4, "along a": 7.6}, "electron_density_of_states_mass_mₑ": 5.4, "effective_density_of_conduction_states_at_300_K_per_cm3": 3.2e+20, "conduction_bottom_at": "near k = (0, 0.12, 0.39)", "distance_to_the_next_conduction_band_of_its_spin_eV": 0.0, "distance_to_the_conduction_bottom_of_the_other_spin_eV": 1.82, "hole_mass_mₑ": 2.0, "hole_masses_by_direction_mₑ": {"along b": 1.3, "along c": 1.4, "along a": "over 50"}, "hole_density_of_states_mass_mₑ": 6.1, "effective_density_of_valence_states_at_300_K_per_cm3": 3.8e+20, "valence_top_at": "near k = (1, 0.29, 0)", "distance_to_the_next_valence_band_of_its_spin_eV": 0.16, "distance_to_the_valence_top_of_the_other_spin_eV": 2.44}, "ground_state": {"method": "r²SCAN+U+rVV10", "program": "dft", "energy_above_hull_meV_per_atom": 0, "magnetic_order": "ferromagnetic", "kind_of_order_is_decided_in_this_method": false}, "notes_on_the_results": {"notes": ["The conduction band comes within 0.02 eV of its bottom at a point near k = (0, 0.5, 0) too.", "Holes, whose edge lies at a point near k = (1, 0.29, 0): 1.34 mₑ along b, 1.35 along c and 68 along a, with a harmonic mean of 2.00. Their density-of-states mass, that of one band with both spins which would hold as many carriers as all their valleys do, is 6.14 mₑ. At the edge's own wavevector, the next band of its spin lies 0.56 eV lower. Among the states within 0.1 eV of the edge, that vertical distance falls to about 0.16 eV. The other spin's edge lies about 2.44 eV lower.", "HSE06 puts the conduction bottom near k = (0, 0.5, 0), so the electrons' masses may differ from these.", "HSE06 puts the valence top near k = (1, 0, 0.25), so the holes' masses may differ from these.", "The gap of these bands, 1.54 eV, is well under HSE06's, 3.14, but HSE06 can overstate the gaps of such compounds, so either may be the nearer.", "The remaining notes are on the crystal's structure and ground state.", "The magnetic order is undecided, since the lowest states are too close to rank with confidence."]}, "run_times": {"this_property": ["r²SCAN+U+rVV10 single point with band energies, 7 runs (14 atoms, 96 k-points, spin-polarised): from 19 s (bands at 2 k-points) to 2.9 min (bands at 320 k-points) on 16 vCPUs (Intel Xeon), summing to 7.4 min.", "BoltzTraP2, band interpolation and Boltzmann transport (14 atoms, 4 bands, 721 irreducible k-points): 12 s on 4 vCPUs (AMD EPYC).", "Together these used 2.0 vCPU-hours."]}}